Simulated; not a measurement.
{"formula": "CoRuRh2Ir4", "space_group": "P2/m", "property": "Bader charges", "method": {"name": "r²SCAN, with Bader's analysis of the density", "program": "our DFT code", "known_error": "In our tests on over 100 crystals, our DFT code's and VASP's mean charges of an element differed by 0.01 e in the median, and by about 0.3 e at most, in perchlorates, where our DFT code's match a calculation with all the electrons."}, "notes": ["A Bader charge is not an oxidation state: in a salt it's usually smaller, and in an alloy it also counts how the atoms share the space.", "Our own script averages the atoms' charges, and gives any maximum of the density on a bond between two like atoms of a non-metal or metalloid to those atoms.", "Electrons between the atoms, as in an electride, count as an atom's unless the density has a maximum there.", "The values leave out spin–orbit coupling.", "The remaining notes are on the crystal's structure and ground state.", "r²SCAN puts the magnetic metals Cr, Fe and Co too low in energy beside many of their compounds, so one that has been made can seem unstable, most of all where that element is among its competing phases.", "r²SCAN can give a metal moments that are too large, or that the real one lacks, and can choose the wrong order."], "structure": {"cell": {"a": 4.643, "b": 2.687, "c": 8.892, "beta": 100.09}, "sites": [["Co", "1a", 0, 0, 0], ["Ru", "1e", 0.5, 0.5, 0], ["Rh", "1f", 0, 0.5, 0.5], ["Rh", "1g", 0.5, 0, 0.5], ["Ir", "2m", 0.251, 0, 0.7553], ["Ir", "2n", 0.2466, 0.5, 0.2442]], "relaxed_in": "r²SCAN", "starting_structure": "a calculated one from the Alexandria database"}, "values": {"mean_charges_e": {"Co": 0.46, "Ru": 0.17, "Rh": 0.07, "Ir": -0.19}, "mean_basin_volumes_Å3": {"Co": 9.9, "Ru": 13.4, "Rh": 13.2, "Ir": 14.9}}, "ground_state": {"method": "r²SCAN", "program": "our DFT code", "energy_above_hull_meV_per_atom": 45, "magnetic_order": "antiferromagnetic"}, "run_times": {"this_property": ["Our DFT code, r²SCAN single point with Bader charges (16 atoms, 432 k-points, spin-polarised): 2.2 min on 16 vCPUs (AMD EPYC)."]}}